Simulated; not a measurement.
{"formula": "Nb2CoAs", "space_group": "P2_1/m", "property": "Bader charges", "method": {"name": "r²SCAN, with Bader's analysis of the density", "program": "our DFT code", "known_error": "In our tests on over 100 crystals, our DFT code's and VASP's mean charges of an element differed by 0.01 e in the median, and by about 0.3 e at most, in perchlorates, where our DFT code's match a calculation with all the electrons."}, "notes": ["A Bader charge is not an oxidation state: in a salt it's usually smaller, and in an alloy it also counts how the atoms share the space.", "Our own script averages the atoms' charges, and gives any maximum of the density on a bond between two like atoms of a non-metal or metalloid to those atoms.", "Electrons between the atoms, as in an electride, count as an atom's unless the density has a maximum there.", "The remaining notes are on the crystal's structure and ground state.", "r²SCAN puts the magnetic metals Cr, Fe and Co too low in energy beside many of their compounds, so one that has been made can seem unstable, most of all where that element is among its competing phases.", "A non-collinear magnetic order, of which none was calculated, may be lower.", "r²SCAN can give a metal moments that are too large, or that the real one lacks, and can choose the wrong order."], "caution": "The crystal's structure or ground state is in some doubt; see the notes after the results.", "structure": {"cell": {"a": 5.067, "b": 3.624, "c": 7.179, "beta": 110.29}, "sites": [["Nb", "2e", 0.2066, 0.25, 0.4193], ["Nb", "2e", 0.738, 0.25, 0.9356], ["Co", "2e", 0.1317, 0.25, 0.7946], ["As", "2e", 0.6298, 0.25, 0.288]], "relaxed_in": "r²SCAN", "starting_structure": "a calculated one from the Alexandria database"}, "values": {"mean_charges_e": {"Nb": 1.09, "Co": -0.94, "As": -1.25}, "mean_basin_volumes_Å3": {"Nb": 14.6, "Co": 14.3, "As": 18.4}}, "ground_state": {"method": "r²SCAN", "program": "our DFT code", "energy_above_hull_meV_per_atom": 34, "magnetic_order": "antiferromagnetic", "kind_of_order_is_decided_in_this_method": false}, "notes_on_the_results": {"notes": ["The remaining notes are on the crystal's structure and ground state.", "The magnetic order is undecided, since the lowest states are too close to rank with confidence.", "In its magnetic order, a distortion shifts atoms by up to 0.03 Å, which is averaged out in the structure that is given."]}, "run_times": {"this_property": ["Our DFT code, r²SCAN single point with Bader charges (32 atoms, 240 k-points, spin-polarised): 6.8 min on 16 vCPUs (AMD EPYC)."]}}